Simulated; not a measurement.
{"step": "W((CH3)3CN)(N(CH3)2)2* → W(N(CH3)2)2* + (CH3)3CN*", "face": "W(110)", "about": "Part of a network of reactions for the thermal atomic layer deposition of W on itself. The slab was cut from the crystal at rev-vdW-DF2's lattice (a = 3.172 Å), and is 6.7 Å thick, with its lowest 50% of atoms held. In rev-vdW-DF2's tests of this slab with Cl, CO and an adatom, a finer k-mesh than the energies' moved an energy of adsorption by up to 0.04 eV (2.1%), a wider cell (where the site was the same) by 0.010 eV (0.5%), and more held layers by 0.02 eV (0.8%), where the percentages are of those energies' mean size.", "method": "Plane-wave PAW DFT in our DFT code. rev-vdW-DF2 made the structures and vibrations, from starts that learned potentials proposed, and r²SCAN+rVV10, optB88-vdW and RPBE are single points on those structures. optB88-vdW is close kin to rev-vdW-DF2, so their agreement shows little, and RPBE has no dispersion, so it binds large fragments too weakly. A star marks what is adsorbed. Each fragment is alone in its cell on a clean face, where a film that grows is crowded and rough. Energies are electronic, with no zero-point energy unless they say so. The slab is W100, with its lowest 50 atoms held, in a cell of 1.78 nm² by 25 Å, with a dipole correction. Its k-mesh is 2×2 shifted for structures and 3×3 shifted for energies, which are extrapolated from a Gaussian smearing of 0.2 eV. Each energy had a search for lower electronic states. rev-vdW-DF2's also tested for a magnet, and the other methods have spin only where it found one. Wavenumbers are with the slab held still, so by the reduced mass the stretch of a bond to one of its atoms is too low, by up to about half where that atom is much the lighter. Reactants and products are each at their lowest found, and apart, from runs that aren't among those timed here. Atoms count as bonded within 1.22 times the sum of their covalent radii plus 0.1 Å, and hollows of different stacking aren't told apart.", "search": "The learned potential PET-MAD began 18 scans and 40 guesses with the bonds half made, and refined the lowest, which it also tried at 24 other places. Another learned potential climbed from 32 copies of the lowest tops. DFT tried 2 of the lowest paths, and a lower one may exist. Moves between sites and conformers are taken to be faster than the step. One calculator jumped between all these structures, which is the likely cause of any warning on its trajectory's energy.", "known_errors": ["Against 15 barriers of small molecules on Ru, Rh, Ir and NiAl, derived from measurements (three are those of functionals that match molecular beams, one of them RPBE), the mean absolute error was 0.41 eV (46% of the mean size) in rev-vdW-DF2, 0.50 (55%) in r²SCAN+rVV10, 0.35 (39%) in optB88-vdW and 0.16 (18%) in RPBE. On average rev-vdW-DF2 put the 7 from the gas 0.56 eV (77%) too low, the 5 splittings on the surface 0.29 eV (31%) too low and the 3 recombinations 0.28 eV (22%) too high. In rev-vdW-DF2, 29 differences between them of over 0.2 eV (0.87 on average) were 58% off, and 86% had the right sign. So rev-vdW-DF2 missed our pass mark (0.2 eV and 25%, with differences under 50% off and 85% right in sign). RPBE met it. Trends between faces are barely tested. No measured case had a halogen, a precursor or a large ligand, or was on Mo or a silicide.", "In all 26 whole reactions that were checked against tabulated enthalpies (of metal halides, carbonyls and RuO₄), all four methods put the way from the gaseous precursor to the film too far uphill, by a mean 1.6 to 1.9 eV a molecule (47% to 57% of the mean size). Their spread doesn't show this error, and how it's shared among the steps is unknown.", "A random 162 steps were searched again on PET-MAD alone, about three times as hard and from another seed. In rev-vdW-DF2 its top was over 0.1 eV lower (about 14% of a typical barrier) in 24, and that much higher in 11. Only 10 of the lower ones were converged saddles that lead to the products, and those were at most 0.5 eV lower.", "As a test of the program alone, VASP made r²SCAN+rVV10 single points on the same structures for 1099 steps of smaller fragments without spin. Its barriers differed from our DFT code's by a mean 0.004 eV (0.6% of their mean size), and by at most 0.03."], "outcome": "The top is a saddle that was converged on DFT's forces, with a negative curvature along its mode. DFT relaxations from its two sides gave the structures before and after it. Those could stop at 0.05 eV/Å, so either may be a shelf and no true minimum.", "top_above_the_reactants_eV": {"rev-vdW-DF2": 1.0, "r²SCAN+rVV10": 1.09, "optB88-vdW": 1.0, "RPBE": 1.37, "range": "0.37 eV, 33% of their mean size (0.09 eV without RPBE)"}, "reaction_energy_eV": {"rev-vdW-DF2": -1.22, "r²SCAN+rVV10": -1.33, "optB88-vdW": -1.21, "RPBE": -1.25, "range": "0.12 eV, 10% of their mean size (0.12 eV without RPBE)", "signs": "agree"}, "rates": {"about": "By transition-state theory, at kT/h over the highest in free energy of the top and the two sides, with no tunnelling, diffusion or count of equivalent paths. Where two fragments meet, a constant is per site, and is to be multiplied by both coverages. The adsorbate's atoms vibrate harmonically on a rigid slab, with imaginary modes and those under 50 cm⁻¹ raised to that, which understates the entropy of what is loosely bound.", "°C": [200, 300, 400], "forward": {"rev-vdW-DF2_zero_point_change_to_the_top_eV": -0.01, "rev-vdW-DF2_prefactor_over_the_top_at_300_°C_per_s": "8.0e+11", "log10_rate_constant_per_s": {"rev-vdW-DF2": [1.3, 3.2, 4.5], "r²SCAN+rVV10": [0.3, 2.4, 3.8], "optB88-vdW": [1.3, 3.2, 4.5], "RPBE": [-2.6, 0.0, 1.7], "range": [3.9, 3.2, 2.8], "range_without_RPBE": [1.0, 0.8, 0.7]}}, "backward": {"rev-vdW-DF2_zero_point_change_to_the_top_eV": -0.02, "rev-vdW-DF2_prefactor_over_the_top_at_300_°C_per_s": "5.0e+11", "log10_rate_constant_per_s": {"rev-vdW-DF2": [-11.8, -7.7, -4.8], "r²SCAN+rVV10": [-13.9, -9.4, -6.3], "optB88-vdW": [-11.6, -7.6, -4.7], "RPBE": [-16.0, -11.2, -7.8], "range": [4.4, 3.6, 3.1], "range_without_RPBE": [2.3, 1.8, 1.6]}}}, "in_rev-vdW-DF2": {"apart": {"W((CH3)3CN)(N(CH3)2)2*": "W to 4 W; C to 1 W; N to 2 W; N to 1 W", "W(N(CH3)2)2*": "W to 4 W; N to 1 W (×2)", "(CH3)3CN*": "N to 3 W"}, "along_the_path": {"before": {"eV_against_the_top_on_the_structures_mesh": -0.12, "parting_W1–N15_Å": 2.13, "bonded": "W to 4 W; N to 2 W; N to 1 W (×2)"}, "top": {"eV_against_the_top_on_the_structures_mesh": 0.0, "parting_W1–N15_Å": 2.53, "bonded": "W to 4 W; N to 2 W; N to 1 W (×2)"}, "after": {"eV_against_the_top_on_the_structures_mesh": -1.19, "parting_W1–N15_Å": 3.57, "bonded": "W to 4 W; N to 3 W; N to 1 W (×2)"}}, "at_the_top": {"bonds_to_the_slab_Å": {"W1–W(s)": [2.44, 2.66, 2.88, 2.94], "N15–W(s)": [2.04, 2.22], "N20–W(s)": [2.22], "N29–W(s)": [2.24]}, "own_bonds_Å": {"C2–C6": 1.54, "C6–C7": 1.53, "C6–C11": 1.54, "W1–N15": 2.53, "C6–N15": 1.51, "W1–N20": 2.16, "C16–N20": 1.48, "N20–C21": 1.49, "W1–N29": 2.17, "C25–N29": 1.48, "N29–C30": 1.48}, "bader_charge_e": -1.21, "bader_charges_e": {"W1": 0.77, "C2": -0.02, "C6": 0.34, "C7": -0.01, "C11": 0.01, "N15": -1.17, "C16": 0.28, "N20": -1.12, "C21": 0.27, "C25": 0.27, "N29": -1.12, "C30": 0.29}, "work_function_eV": {"clean": 5.04, "with_it": 3.81}, "d_band_centre_of_the_bonded_atoms_when_clean_eV": 0.01, "largest_move_of_a_slab_atom_Å": 0.21, "wavenumbers_cm-1": "139i 69 80 85 93 106 115 138 154 161 182 189 201 216 221 230 256 260 267 275 285 293 304 316 331 344 378 391 416 434 440 483 498 499 503 750 852 873 882 884 895 903 973 979 987 992 1059 1061 1082 1086 1107 1113 1122 1173 1174 1183 1187 1297 1322 1356 1363 1365 1374 1387 1390 1405 1407 1412 1413 1418 1421 1431 1433 1435 1438 1441 1451 1457 2710 2850 2866 2868 2876 2892 2904 2925 2926 2928 2931 2934 2940 2969 2975 2984 2992 3018 3027 3033 3036", "structure_Å": "W1 0.00 0.00 1.99; C2 1.41 1.41 4.11; H3 0.34 1.50 3.83; H4 1.66 0.36 4.33; H5 1.49 1.96 5.06; C6 2.33 2.01 3.04; C7 1.99 3.49 2.91; H8 2.11 4.02 3.87; H9 2.71 4.00 2.22; H10 0.96 3.65 2.56; C11 3.79 1.91 3.53; H12 3.89 2.43 4.49; H13 4.47 2.38 2.80; H14 4.10 0.87 3.67; N15 2.17 1.28 1.73; C16 -1.90 2.25 3.17; H17 -1.19 2.97 2.74; H18 -2.91 2.69 3.11; H19 -1.66 2.08 4.24; N20 -1.88 0.98 2.41; C21 -2.81 0.06 3.13; H22 -3.84 0.48 3.10; H23 -2.83 -0.93 2.65; H24 -2.50 -0.05 4.19; C25 0.72 -2.72 2.99; H26 1.29 -3.67 2.86; H27 -0.28 -2.86 2.54; H28 0.60 -2.54 4.08; N29 1.43 -1.59 2.35; C30 2.73 -1.51 3.05; H31 2.60 -1.36 4.14; H32 3.34 -0.70 2.64; H33 3.28 -2.46 2.92; W(s) -1.12 -1.40 0.02; W(s) -2.04 1.16 0.21; W(s) 1.59 -1.51 0.12; W(s) 0.72 1.30 0.05; W(s) 3.45 1.16 0.14"}}, "notes": ["Whatever has over nine atoms other than H is in a wider cell than the rest. Each energy is taken against its own cell's clean slab."], "run_times": ["a search for a fragment's poses with the learned potential PET-MAD (133 atoms): 1,367 s on 16 vCPUs (Intel Xeon).", "a search for a step's saddles with the learned potential PET-MAD (133 atoms): 1,510 s on 16 vCPUs (Intel Xeon).", "rev-vdW-DF2 search for a saddle and its ends in our DFT code, with the learned potential PET-MAD choosing the steps (133 atoms): 2,699 s on 16 vCPUs (AMD EPYC).", "rev-vdW-DF2 relaxation of a slab in our DFT code (100 atoms): 89 s on 16 vCPUs (AMD EPYC).", "rev-vdW-DF2 single point on a slab in our DFT code, with a search for lower electronic states, 3 runs (100 to 133 atoms): 66 to 1,211 s each on 16 vCPUs (AMD EPYC, Intel Xeon).", "r²SCAN+rVV10 single point on a slab in our DFT code, with a search for lower electronic states, 2 runs (100 to 133 atoms): 344 to 385 s each on 16 vCPUs (AMD EPYC).", "optB88-vdW single point on a slab in our DFT code, with a search for lower electronic states, 2 runs (100 to 133 atoms): 116 to 130 s each on 16 vCPUs (AMD EPYC).", "RPBE single point on a slab in our DFT code, with a search for lower electronic states, 2 runs (100 to 133 atoms): 150 to 159 s each on 16 vCPUs (Intel Xeon).", "searches for saddles and their ends with a learned potential, and not DFT (133 atoms): 19 s on one shared H100.", "rev-vdW-DF2 force constants of an adsorbate by finite differences in our DFT code, 6 runs (133 atoms): 1,209 to 6,598 s each on 16 vCPUs (AMD EPYC, Intel Xeon)."]}